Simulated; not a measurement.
{"formula": "Rh2S3", "space_group": "Pbcn", "property": "quasiparticle band gap", "method": {"name": "G₀W₀ from r²SCAN with the DFT code's correction for the incomplete basis, without phonons or spin–orbit coupling, but for the values that name the coupling", "program": "The DFT code, with the basis correction from", "known_error": "In our tests on 13 compounds of Ru, Pd, Os, Ir or Pt, G₀W₀ from r²SCAN with the basis correction and the self-energy's diagonal alone missed 8 measured band gaps by 0.1 eV on average (by 13% in the median) and by 0.3 at worst, and was too wide in 5 and too narrow in 3. It lay from 0.12 eV below to 0.54 eV above the 5 measured optical gaps, which excitons can lower, and differed from them by 10% in the median. Spin–orbit coupling was included in those tests. No compound of Rh was in those tests."}, "notes": ["For the gap with spin–orbit coupling, each band edge is moved as the coupling moves it in r²SCAN."], "structure": {"cell": {"a": 8.514, "b": 6.005, "c": 6.163}, "sites": [["Rh", "8d", 0.1064, 0.2487, 0.0327], ["S", "4c", 0, 0.548, 0.25], ["S", "8d", 0.1515, 0.1092, 0.3935]], "relaxed_in": "r²SCAN", "starting_structure": "a measured one from the Crystallography Open Database"}, "values": {"band_gap_eV": 0.77, "gap_type": "direct", "valence_top_at": "Γ", "conduction_bottom_at": "Γ", "least_direct_gap_eV": 0.77, "numerical_error_eV": 0.25, "quasiparticle_weight_at_valence_top": 0.75, "quasiparticle_weight_at_conduction_bottom": 0.73, "gap_between_the_same_states_in_r²SCAN_eV": 0.46, "gap_between_the_same_states_with_bare_exchange_eV": 6.6, "band_gap_with_spin_orbit_eV": 0.76, "least_direct_gap_with_spin_orbit_eV": 0.76}, "measured": ["Measured: band gap 0.8 eV (orthorhombic, thermal gap).", "Measured: band gap 0.8 eV (300 K, thermal activation)."], "ground_state": {"method": "r²SCAN", "program": "dft", "energy_above_hull_meV_per_atom": 0, "band_gap_eV": 0.46, "magnetic_order": "none"}, "notes_on_the_results": {"notes": ["On 18 k-points, with the screening and the empty bands cut off at 100 eV, G₀W₀'s gap is an unconverged 1.01 eV between the final edge states. Extrapolating the mesh, from 8 and 18 points, changes that by +0.01 eV. The DFT code's own correction for the incomplete basis, taken from two further runs on that finer mesh, one without it and one with it and with the program's own choice of bands and screening cutoff, changes it by −0.25 eV. The numerical error is about ±0.25 eV, mostly from the basis. The basis's share of that error isn't measured for this crystal, but is taken as 40% of the correction, and at least 0.25 eV.", "The compact d levels of Rh converge very slowly with the basis in GW, so where they form a band edge, the gap rests on the DFT code's correction for that basis, and may be off by a few tenths of an eV. Its accuracy isn't established for Rh, where the error may be larger.", "Spin–orbit coupling changes r²SCAN's gap by under 0.02 eV.", "As is usual, this G₀W₀ takes only the self-energy's diagonal, and linearises the quasiparticle equation. The weights Z are from the runs without the basis correction.", "The DFT code gives the quasiparticle levels and their correction for the basis, and our own scripts extrapolate them in k-points and interpolate them onto a denser mesh of k-points."]}, "run_times": {"this_property": ["G₀W₀@r²SCAN quasiparticle energies with their ground state (20 atoms, 8 k-points, 819 bands, 100 eV screening cutoff): 47 s on 4 vCPUs (AMD EPYC).", "G₀W₀@r²SCAN quasiparticle energies with their ground state (20 atoms, 18 k-points, 819 bands, 100 eV screening cutoff): 24 s on 16 vCPUs (AMD EPYC).", "r²SCAN single point with band energies, 2 runs (20 atoms, 72 k-points): 15 s (bands at 7 k-points) and 21 s (bands at 1 k-point) on 4 vCPUs (AMD EPYC).", "G₀W₀@r²SCAN quasiparticle energies without the basis correction, with their ground state (20 atoms, 18 k-points, 819 bands, 100 eV screening cutoff): 2.9 min on 4 vCPUs (Intel Xeon).", "G₀W₀@r²SCAN quasiparticle energies with the basis correction, with their ground state (20 atoms, 18 k-points, 533 bands, 100 eV screening cutoff): 3.0 min on 4 vCPUs (Intel Xeon).", "r²SCAN+SOC single point with band energies (20 atoms, 72 k-points, with a search for the band edges over many further k-points): 25 s on 16 vCPUs (AMD EPYC).", "Together these used 42 vCPU-minutes."]}}